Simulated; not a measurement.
{"formula": "Ag2Au7Al2", "space_group": "Imm2", "property": "electric field gradients and quadrupole couplings", "method": {"name": "r²SCAN", "program": "dft", "known_error": "These runs use's own PAW data, which differ from the ground state's."}, "notes": ["The gradients are for atoms at rest. Vzz is the tensor's principal value of largest size. A coupling is the size of eQVzz/h, for the isotope's tabulated quadrupole moment Q (Stone, IAEA, INDC(NDS)-0833, 2021). A site's number counts its element's sites in the structure's order.", "Spin–orbit coupling is left out, which can move the gradients at and beside Au. In our tests it moved some heavy elements' by next to nothing, and Bi's in Bi₂Se₃ by over half."], "caution": "Some of these results are doubtful; see the notes after them.", "structure": {"cell": {"a": 4.103, "b": 13.122, "c": 7.08}, "sites": [["Ag", "2a", 0, 0, 0], ["Ag", "2b", 0, 0.5, 0.2038], ["Au", "2a", 0, 0, 0.396], ["Au", "4d", 0, 0.1577, 0.7014], ["Au", "4d", 0, 0.3458, 0.4864], ["Au", "4d", 0, 0.3506, 0.9098], ["Al", "4d", 0, 0.1978, 0.2009]], "relaxed_in": "r²SCAN", "starting_structure": "a calculated one from the Alexandria database"}, "values": {"sites": {"Ag1": {"Vzz_1e21_V_per_m2": -1.97, "asymmetry": 0.01}, "Ag2": {"Vzz_1e21_V_per_m2": 2.91, "asymmetry": 0.37}, "Au1": {"Vzz_1e21_V_per_m2": -7.42, "asymmetry": 0.93, "Vzz_axis": "along b", "isotope": "197Au", "quadrupole_coupling_size_MHz": 98.1, "highest_NQR_line_MHz": 55.7}, "Au2": {"Vzz_1e21_V_per_m2": 1.6, "asymmetry": 0.77, "Vzz_axis": "along a", "isotope": "197Au", "quadrupole_coupling_size_MHz": 21.2, "highest_NQR_line_MHz": 11.6}, "Au3": {"Vzz_1e21_V_per_m2": -10.7, "asymmetry": 0.82, "Vzz_axis": "at 53° to its shortest bond (to Al)", "isotope": "197Au", "quadrupole_coupling_size_MHz": 142, "highest_NQR_line_MHz": 78.4}, "Au4": {"Vzz_1e21_V_per_m2": 7.57, "asymmetry": 0.94, "Vzz_axis": "towards a neighbouring Al", "isotope": "197Au", "quadrupole_coupling_size_MHz": 100, "highest_NQR_line_MHz": 56.9}, "Al": {"Vzz_1e21_V_per_m2": -2.01, "asymmetry": 0.16, "isotope": "27Al", "quadrupole_coupling_size_MHz": 7.13, "highest_NQR_line_MHz": 2.13}}}, "ground_state": {"method": "r²SCAN", "program": "dft", "energy_above_hull_meV_per_atom": 37, "magnetic_order": "none"}, "notes_on_the_results": {"notes": ["At Au2, a coarser mesh of k-points changes the gradient by 22%.", "At Au3, a coarser mesh of k-points changes the gradient by 5%.", "At Au4, a coarser mesh of k-points changes the gradient by 5%.", "By Löwdin's projections in the DFT code, Au1's d orbitals hold 9.75 electrons, and dxy + dx²−y² − (dxz + dyz)/2 − dz² is +0.05, with z along the axis of Vzz; Au3's d orbitals hold 9.69 electrons, and dxy + dx²−y² − (dxz + dyz)/2 − dz² is +0.01, with z along the axis of Vzz; Au4's d orbitals hold 9.69 electrons, and dxy + dx²−y² − (dxz + dyz)/2 − dz² is −0.04, with z along the axis of Vzz. These counts move charge from anions to cations, so they compare only between sites with like neighbours, and to about 0.03 electron. A positive imbalance makes Vzz more positive, but uneven p orbitals, which aren't counted, often outweigh it.", "The gradient at Au1, Au2, Au3 and Au4 is less sure than the known error says. Those of linear gold(I) were 11 to 38% too small, and those of square-planar gold(III) up to 1.9 mm/s off, most of all where the measured one is near zero.", "At Ag1, Ag2 and Al, a coarser mesh of k-points may change the gradient by up to a quarter, or by 0.04 × 10²¹ V/m² where it is small.", "Where the asymmetry is near 1, Vzz's sign and axis say little."]}, "run_times": {"this_property": ["r²SCAN single point with electric field gradients (11 atoms, 1,080 k-points): 2.1 min on 4 vCPUs (Intel Xeon).", "r²SCAN single point with electric field gradients on a coarser k-mesh as a check (11 atoms, 480 k-points): 81 s on 4 vCPUs (Intel Xeon).", "r²SCAN single point (11 atoms, 480 k-points): 77 s on 4 vCPUs (AMD EPYC).", "Together these used 19 vCPU-minutes."]}}